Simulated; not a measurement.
{"formula": "Ca2MgAu3Zn4", "space_group": "P-4m2", "property": "relaxed structure and formation energy", "method": {"name": "r²SCAN", "program": "our DFT code", "known_error": "On alloys and other crystals with few anions or none in our tests, it missed measured formation enthalpies by 0.05 eV per atom and volumes by 1.5% on average. Its competing phases and elements may have used any of our builds. Put on one zero, their energies agreed within 0.13 meV per atom in nine of ten, but about one magnetic run in fifty ended in another state."}, "notes": ["A learned potential took the relaxation's first steps, and DFT finished it. No distortion of lower symmetry was looked for, except any that an order of spins or orbitals brings, so the crystal may be unstable against one.", "The values with spin–orbit coupling rest on a further run, with no atom moved. All the others leave it out. In our tests on six compounds, our DFT code and VASP differed by 0.01 eV per atom on average in the coupling's effect on the formation energy.", "The hull is built from a list of measured and predicted phases of these elements, in the same method. Most of those were relaxed by a learned potential and then loosely by DFT, which in a few left the potential's cell as it was.", "In our tests the cohesive energies of 22 transition metals missed by 0.4 eV per atom on average, and a compound carries its elements' errors in proportion.", "The states at the Fermi level are averaged over about 0.1 eV.", "A label such as Au1 counts that element's sites, in the structure's order.", "Our list of phases has no other structure of this formula, so none was compared."], "structure": {"cell": {"a": 4.103, "c": 11.865}, "sites": [["Ca", "2g", 0, 0.5, 0.2605], ["Mg", "1a", 0, 0, 0], ["Au", "1b", 0.5, 0.5, 0], ["Au", "2g", 0, 0.5, 0.6391], ["Zn", "1c", 0.5, 0.5, 0.5], ["Zn", "1d", 0, 0, 0.5], ["Zn", "2g", 0, 0.5, 0.853]], "relaxed_in": "r²SCAN", "before_relaxation": {"source": "a calculated one from the Alexandria database", "space_group": "P-4m2", "cell": {"a": 4.096, "c": 12.272}, "sites": [["Ca", "2g", 0, 0.5, 0.26], ["Mg", "1a", 0, 0, 0], ["Au", "1b", 0.5, 0.5, 0], ["Au", "2g", 0, 0.5, 0.642], ["Zn", "1c", 0.5, 0.5, 0.5], ["Zn", "1d", 0, 0, 0.5], ["Zn", "2g", 0, 0.5, 0.8523]]}}, "values": {"formation_energy_eV_per_atom": -0.492, "energy_above_hull_meV_per_atom": 52, "cohesive_energy_eV_per_atom": 2.7, "band_gap_eV": 0.0, "states_at_fermi_level_per_eV_per_atom": 0.42, "unenhanced_sommerfeld_coefficient_mJ_per_K2_per_mol_of_atoms": 0.99, "density_g_per_cm3": 7.96, "volume_Å3_per_atom": 19.97, "magnetic_order": "none", "formation_energy_with_spin_orbit_eV_per_atom": -0.505, "band_gap_with_spin_orbit_eV": 0.0, "states_at_fermi_level_with_spin_orbit_per_eV_per_atom": 0.42, "dimensions_of_bonding": 3, "is_polar": false, "nearest_neighbours_Å": {"Au–Zn": 2.54, "Mg–Zn": 2.69, "Ca–Au": 3.14}, "neighbours": {"Ca": "6 Au (4 at 3.14 and 2 at 3.71 Å), 8 Zn (4 at 3.20 and 4 at 3.50 Å) and 2 Mg at 3.71 Å", "Mg": "4 Zn at 2.69 Å, 4 Au at 2.90 Å and 4 Ca at 3.71 Å", "Au1": "4 Zn at 2.69 Å, 4 Mg at 2.90 Å and 4 Ca at 3.71 Å", "Au2": "5 Zn (1 at 2.54 and 4 at 2.63 Å) and 4 Ca at 3.14 Å", "Zn1 and Zn2": "4 Au at 2.63 Å, 4 Zn at 2.90 Å and 4 Ca at 3.50 Å [distorted cuboctahedron]", "Zn3": "3 Au (1 at 2.54 and 2 at 2.69 Å), 2 Mg at 2.69 Å and 4 Ca at 3.20 Å"}, "lowest_mixture_of_other_formulas": [{"formula": "CaMgAu2Zn2", "space_group": "P-3m1", "share_of_atoms": 0.6, "formation_energy_eV_per_atom": -0.556, "structure_is_from": "Alexandria"}, {"formula": "CaAuZn", "space_group": "Pnma", "share_of_atoms": 0.206, "formation_energy_eV_per_atom": -0.66, "structure_is_by_analogy": true}, {"formula": "Ca4Zn51", "space_group": "R-3", "share_of_atoms": 0.108, "formation_energy_eV_per_atom": -0.196, "structure_is_from": "the Materials Project"}, {"formula": "Ca3Au4Zn4", "space_group": "Immm", "share_of_atoms": 0.086, "formation_energy_eV_per_atom": -0.619, "structure_is_by_analogy": true}], "energy_above_that_mixture_meV_per_atom": 52}, "notes_on_the_results": {"notes": ["The formation energy is relative to fcc Ca, hcp Mg, fcc Au and hcp Zn.", "No lower state came from starting with parallel spins."]}, "run_times": {"relaxation_and_ground_state": ["The learned potential PET-MAD, first guess at the structure, which DFT may not use (10 atoms): 16 s on 4 vCPUs (AMD EPYC).", "Our DFT code, r²SCAN single point, 5 runs (10 atoms): from 10 s (144 k-points, light settings) to 23 s (432 k-points) on 4 vCPUs (AMD EPYC), summing to 86 s.", "Our DFT code, r²SCAN relaxation (10 atoms, 196 k-points, 5 steps): 10 s on 16 vCPUs (AMD EPYC).", "Our DFT code, r²SCAN single point with band energies (10 atoms, 256 k-points, bands at 130 k-points): 17 s on 16 vCPUs (AMD EPYC).", "Our DFT code, r²SCAN single point with density of states (10 atoms, 147 k-points, 1,176-point k-mesh for the density of states): 15 s on 16 vCPUs (AMD EPYC).", "Our DFT code, r²SCAN+SOC single point with density of states (10 atoms, 147 k-points, 1,176-point k-mesh for the density of states): 39 s on 16 vCPUs (AMD EPYC).", "Together these used 28 vCPU-minutes."]}}